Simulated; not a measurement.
{"formula": "KTlMg2F6", "space_group": "P4/mmm", "property": "band gap", "method": {"name": "HSE06, without phonons or spin–orbit coupling, but for the values that name the coupling", "program": "dft", "known_error": "In our tests on ten halides of Tl or Pb, HSE06 without spin–orbit coupling missed the measured gap by 0.3 eV on average, either way."}, "notes": ["The change that spin–orbit coupling makes to the gap is from HSE06 made self-consistent with it.", "In our tests on five halides of Tl or Pb, HSE06's gap with the coupling was 0.4 to 1.0 eV narrower than the measured one."], "structure": {"cell": {"a": 4.03, "c": 8.068}, "sites": [["K", "1a", 0, 0, 0], ["Tl", "1b", 0, 0, 0.5], ["Mg", "2h", 0.5, 0.5, 0.2462], ["F", "1c", 0.5, 0.5, 0], ["F", "1d", 0.5, 0.5, 0.5], ["F", "4i", 0, 0.5, 0.2416]], "relaxed_in": "r²SCAN", "starting_structure": "a calculated one, made by putting other elements into a structure from the Materials Project or the Crystallography Open Database and relaxing it with the learned potential PET-OMat"}, "values": {"band_gap_eV": 5.83, "gap_type": "direct", "valence_top_at": "X", "conduction_bottom_at": "X", "least_direct_gap_eV": 5.83, "band_gap_with_spin_orbit_eV": 5.54, "least_direct_gap_with_spin_orbit_eV": 5.54}, "ground_state": {"method": "r²SCAN", "program": "dft", "energy_above_hull_meV_per_atom": 0, "band_gap_eV": 5.19, "band_gap_with_spin_orbit_eV": 4.86, "magnetic_order": "none"}, "notes_on_the_results": {"notes": ["The valence bands are as high at R, to within 0.01 eV."]}, "run_times": {"this_property": ["HSE06 single point with band energies (10 atoms, 75 k-points, bands at 3 k-points): 9 s on 16 vCPUs (AMD EPYC).", "HSE06 single point (10 atoms, 32 k-points): 5 s on 16 vCPUs (AMD EPYC).", "HSE06+SOC single point (10 atoms, 32 k-points): 13 s on 16 vCPUs (AMD EPYC).", "Together these used 7.2 vCPU-minutes."]}}